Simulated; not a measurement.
{"formula": "La8Ru2Zn", "space_group": "C2/m", "property": "Mössbauer parameters", "of": {"nucleus": "99Ru"}, "method": {"name": "r²SCAN", "program": "dft", "known_error": "In our tests its isomer shifts missed 11 measured ones by 0.06 mm/s on average, of a range of 1.9."}, "notes": ["The parameters are for atoms at rest. Velocities are for the γ ray of 89.4 keV. The coupling is eQVzz, for the excited level's tabulated quadrupole moment Q of +231 mb (Stone, IAEA, INDC(NDS)-0833, 2021).", "The hyperfine field rests on the calculated magnetic order, leaves out its orbital and dipolar parts, which can be as large, and isn't given as a value. In our tests on two oxides, with parallel spins, it was 0.9 and 2.9 times the measured one.", "The isomer shift is against Ru metal, from the density at the nucleus by a straight line that is fitted to the measured shifts of 11 sites. Four of those are complex ions, which we calculated in salts of our own choice. We haven't compared this nucleus's calculated couplings with measured ones.", "The gradients are those of the magnetic state, whose order, uneven filling of the orbitals or slight distortion can give a site a gradient or an asymmetry that the structure's symmetry forbids."], "caution": "The crystal's structure or ground state is in some doubt; see the notes after the results.", "structure": {"cell": {"a": 12.793, "b": 8.731, "c": 7.009, "beta": 109.47}, "sites": [["La", "4i", 0.1187, 0, 0.7035], ["La", "4i", 0.3299, 0, 0.197], ["La", "8j", 0.1184, 0.2982, 0.2826], ["Ru", "4i", 0.1678, 0, 0.3432], ["Zn", "2a", 0, 0, 0]], "relaxed_in": "r²SCAN", "starting_structure": "a calculated one from the Alexandria database"}, "values": {"sites": {"Ru": {"isomer_shift_mm_per_s": 0.15, "quadrupole_coupling_mm_per_s": -1.69, "Vzz_1e21_V_per_m2": -21.8, "asymmetry": 0.15, "Vzz_axis": "towards a neighbouring Zn", "contact_hyperfine_field_T": null}}}, "ground_state": {"method": "r²SCAN", "program": "dft", "energy_above_hull_meV_per_atom": 92, "magnetic_order": "ferromagnetic", "kind_of_order_is_decided_in_this_method": false}, "notes_on_the_results": {"notes": ["At Ru the calculation gives a contact hyperfine field of −0.6 T, counted as positive along the crystal's net spin moment.", "By Löwdin's projections, Ru's d orbitals hold 7.52 electrons, and dxy + dx²−y² − (dxz + dyz)/2 − dz² is −0.02, with z along the axis of Vzz. These counts move charge from anions to cations, so they compare only between sites with like neighbours, and to about 0.03 electron. A positive imbalance makes Vzz more positive, but uneven p orbitals, which aren't counted, often outweigh it.", "The remaining notes are on the crystal's structure and ground state.", "The magnetic order is undecided, since the lowest states are too close to rank with confidence. DFT often gives a metal weak moments that the real one lacks, so this one's may not be real."]}, "run_times": {"this_property": ["r²SCAN single point with electric field gradients, 2 runs (11 atoms, spin-polarised): 64 s (252 k-points) and 2.0 min (540 k-points) on 16 vCPUs (AMD EPYC).", "r²SCAN single point (11 atoms, 252 k-points, spin-polarised): 74 s on 16 vCPUs (AMD EPYC).", "Together these used 69 vCPU-minutes."]}}